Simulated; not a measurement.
{"formula": "Mn2AlSi", "space_group": "Pmmm", "property": "magnetic moments under pressure", "method": {"name": "r²SCAN, from cells of slightly less and more volume with the shape and atoms relaxed, at 0 K", "program": "dft", "known_error": "In our tests of r²SCAN on three strongly magnetic metals, the net moment's fall with pressure was within 12% of the measured one in two of them, but three times too small in YFe₂, and in 29 crystals whose d ln m/d ln V was 1 or more, another meta-GGA found no magnetic order in half, and typically differed by a factor of two in the rest."}, "notes": ["r²SCAN can give V, Cr or Mn moments that are too large, or that the real metal lacks, and may then make it far too soft. In one test, on ten metals in which a third or more of the atoms were of those elements and had at least 1 μB, three bulk moduli were 24 to 43% below the measured ones, and the rest within 18%.", "The remaining notes are on the crystal's structure and ground state.", "r²SCAN can give a metal moments that are too large, or that the real one lacks, and can choose the wrong order."], "caution": "The crystal's structure or ground state is in some doubt; see the notes after the results.", "structure": {"cell": {"a": 2.687, "b": 3.623, "c": 5.332}, "sites": [["Mn", "2q", 0, 0, 0.2562], ["Al", "1f", 0.5, 0.5, 0], ["Si", "1h", 0.5, 0.5, 0.5]], "relaxed_in": "r²SCAN", "starting_structure": "a calculated one from the Alexandria database"}, "values": {"log_moment_slope_with_log_volume": 1.13, "hydrostatic_bulk_modulus_GPa": 114}, "ground_state": {"method": "r²SCAN", "program": "dft", "energy_above_hull_meV_per_atom": 51, "magnetic_order": "antiferromagnetic"}, "notes_on_the_results": {"notes": ["With 2% less and more volume (steps of 0.02 in ln V), and the shape and atoms relaxed, in the same magnetic order, the pressure changes by +2.38 and −2.17 GPa, which is a bulk modulus of 114 GPa. Each 1% of volume changes a by 0.31%, b by 0.39% and c by 0.29%.", "The integral of the spin density's size, which is 1.65 μB per atom, changes by −2.28% when squeezed and by +2.23% when stretched, so d ln m/d ln V is 1.13.", "The remaining notes are on the crystal's structure and ground state.", "The crystal's relaxation began in space group P4/mmm with 4 atoms in the primitive cell, and didn't keep that symmetry.", "Another structure of this formula, one built by analogy with a form of Fe₂AlSi, in space group P4/nmm, lies 17 meV per atom below the crystal.", "Against the structure on which the magnetic orders were first compared, the lowest one's relaxation strains the crystal by up to 17.1%."]}, "run_times": {"this_property": ["r²SCAN relaxation in a fixed cell, 8 runs (8 atoms, 864 k-points, spin-polarised): from 12 s (2 steps) to 19 s (3 steps) on 16 vCPUs (Intel Xeon), summing to 2.0 min."]}}